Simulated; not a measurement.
{"formula": "Al2Si2O7", "space_group": "C2/m", "property": "point defect", "of": {"defect": "B on Si's site"}, "method": {"name": "r²SCAN supercell at one k-point, searched from several starting structures in PBEsol, corrected for its size, and set against HSE06's band edges", "program": "VASP 6.6.1, with our DFT code for the band edges and the permittivity, and pydefect 0.10.1 for the correction", "known_error": "Twenty-four acceptors' levels were 0.26 eV from measured ones on average, and mostly too deep; formation energies were 0.5 eV off for Schottky and Frenkel pairs, nearly all in halides, and a like calculation of neutral oxygen vacancies was 0.8 eV off."}, "notes": ["Charges from +3 to −1 were calculated, in a supercell of 88 atoms whose images lie 9.7 Å apart. There, at one mean-value k-point, away from Γ, VASP relaxed 20 defect structures with PBEsol, and then, with r²SCAN, the best at each charge that the defect held. A relaxation stops, often at its first step in the second functional, once it is predicted to gain under 4 meV more in the first or 8 meV in the second, and that gain is counted. One that runs out of steps may have up to 50 meV left. The size correction (after Kumagai and Oba) uses a static permittivity of 7.7 to 18.7 by axis.", "This B has no valence electron left to give once the defect's charge is −1, so at +3 the further holes are on the host's atoms. Only the nearest neighbours are listed, so longer bonds may be left out.", "The remaining notes are on the crystal's structure and ground state.", "The gap in r²SCAN is typically 20 to 30% too narrow, by our tests."], "caution": "Some of these results are doubtful; see the notes after them.", "values": {"stable_charges": null, "transition_levels": null, "formation_energy_with_fermi_level_at_valence_band_top_eV": null, "formation_energy_with_fermi_level_in_mid_gap_eV": null}, "structure": {"cell": {"a": 6.014, "b": 7.963, "c": 4.63, "beta": 104.07}, "sites": [["Al", "4g", 0, 0.3137, 0], ["Si", "4i", 0.233, 0, 0.4004], ["O", "2c", 0, 0, 0.5], ["O", "4i", 0.413, 0, 0.7333], ["O", "8j", 0.2307, 0.1702, 0.2038]], "relaxed_in": "r²SCAN", "starting_structure": "a calculated one from the Open Quantum Materials Database"}, "ground_state": {"method": "r²SCAN", "program": "our DFT code", "energy_above_hull_meV_per_atom": 81, "magnetic_order": "none"}, "notes_on_the_results": {"notes": ["The perfect crystal gains by a distortion that a defect or a carrier set off in another calculation, so it is probably unstable at 0 K, and these numbers are for the undistorted form.", "The band edges are HSE06's, by our DFT code, 7.3 eV apart. Aligned by the mean electrostatic potential, HSE06's valence-band top lies 0.89 eV below r²SCAN's, and its conduction-band bottom 0.18 eV above r²SCAN's, whose gap is 6.23 eV with the supercell's settings. Unless it is said below, a deep level stays put while those edges move, so its depth changes by that edge's shift.", "The defect's levels aren't settled, since at a charge of +1 the whole cell rearranged. Started from the same rearrangement, the perfect supercell gains nothing that matters in PBEsol, so the rearrangement is the defect's own, and reaches too far for this cell.", "The study goes on without counting those runs of the defect, so none of the numbers below is settled. As the Fermi level rises through the gap, the defect's charge goes from +3 to +2, then −1. (+3/+2) lies 0.06 eV above the valence-band top and 7.23 eV below the conduction-band bottom. (+2/−1) lies 1.90 eV above the valence-band top and 5.40 eV below the conduction-band bottom. It takes more than one electron at once (negative U), and there the charge +1 lies 0.58 eV higher and 0 lies 0.05 eV higher. A missing state could only deepen the acceptor level.", "At a charge of −1, it has 4 O at 1.39 to 1.59 Å, where Si had 4 O at 1.58 to 1.65 Å. At a charge of +2, with one unpaired electron and 86% of the atoms' spin on two O, it has 3 O at 1.30 to 1.49 Å, where Si had 4 O at 1.58 to 1.65 Å (of which 1 O is now 2.24 Å away), and lies 0.7 Å off the site, and 2 O atoms have moved 0.8 to 1.0 Å off their sites, and two O have formed a bond of 1.34 Å. At a charge of +3, it has 3 O at 1.32 to 1.47 Å, where Si had 4 O at 1.58 to 1.65 Å (of which 1 O is now 2.27 Å away), and lies 0.8 Å off the site, and 3 O atoms have moved 0.7 to 0.9 Å off their sites, and two O have formed a bond of 1.30 Å.", "Formation energy, not settled: 0.04 eV with the Fermi level in mid-gap (−2.06 eV at the valence-band top and −3.61 eV at the conduction-band bottom), under the conditions of growth that favour the defect most, with chemical potentials, counted from the elements at 0 K, of −5.03 eV for B and −6.86 eV for Si, in equilibrium with O₂ gas at 1000 K and 1 bar, solid SiO₂ from the Materials Project, solid Al₂SiO₅ from the Materials Project and solid Al₇Si₃O₁₅(BO₃) from the Materials Project. Where the energy is below zero, the defect would form until it had moved the Fermi level. These energies put the crystal 81 meV per atom above its competing phases of other formulas, so it is taken as level with them, which narrows the chemical potentials' range or fixes them.", "At a charge of 0 the defect can capture an electron from the conduction-band bottom, which frees 5.45 eV. Its luminescence isn't settled, since its levels aren't, so these numbers are only for information. The atoms then move, by 5.0 amu^½ Å in mass-weighted distance, and give 2.10 eV to phonons, so the emission peaks at 3.34 eV. Of that relaxation, 0.65 eV is the correction for the cell's size, mostly for the ions' polarisation beyond it. The motion and its forces are only those within the cell. By the forces that set off that motion, the phonons' mean energy is 77 meV, and so the Huang–Rhys factor is 27. That makes the band 0.95 eV wide at half its height in the cold, and 1.00 eV at 300 K. The two states' parabolas cross 1.3 eV up, which is the classical barrier to capture without light. Any error in HSE06's gap passes into these energies. This capture is at the level (0/−1), 1.85 eV above the valence-band top and 5.45 eV below the conduction-band bottom. That isn't among the levels above, since the state at a charge of 0 misses being stable by 0.05 eV where it comes nearest. In that state, with one unpaired electron and 88% of the atoms' spin on two O, it has 4 O at 1.38 to 1.55 Å, where Si had 4 O at 1.58 to 1.65 Å, and lies 0.3 Å off the site.", "At a charge of +1 at least one starting structure didn't settle, or rearranged the whole cell, and is left out. That near the valence-band top, and at so high a charge, (+3/+2) may not lie in the gap at all, given the error of the correction for the cell's size.", "These further numbers aren't settled. Another state at a charge of +1 isn't counted, since the whole cell rearranged. If it is counted, then by r²SCAN's own states, at +3, +2, +1, 0 and −1, (+2/+1) lies 1.88 eV above the valence-band top, and (+1/−1) lies 1.91 eV above the valence-band top.", "The remaining notes are on the crystal's structure and ground state.", "Another structure of this formula, one from the Materials Project in space group C2/c, lies 73 meV per atom below the crystal."]}, "run_times": {"this_property": ["Our DFT code, r²SCAN single point (11 atoms, 80 k-points): 5 s on 4 vCPUs (AMD EPYC).", "Our DFT code, HSE06 single point with band energies (11 atoms, 48 k-points, bands at 1 k-point): 17 s on 16 vCPUs (AMD EPYC).", "Our DFT code, r²SCAN single point with band energies (11 atoms, 192 k-points, bands at 4 k-points): 8 s on 4 vCPUs (AMD EPYC).", "Our DFT code, r²SCAN DFPT Γ-point phonons, permittivity and Born charges with their ground state (11 atoms, 80 k-points, further k-points of its own for the field's response): 12 s on 16 vCPUs (AMD EPYC).", "pydefect, finite-size charge corrections, 24 runs: 2 to 3 s each on 4 vCPUs, summing to 52 s.", "Its runs, timed or not, include those on the perfect crystal, and any on an element, but not those behind its hull of competing phases."]}}